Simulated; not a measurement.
{"fragment": "MoH", "formula": "MoH", "face": "tetragonal MoSi₂(112)", "about": "Part of a network of reactions for the thermal atomic layer deposition of MoSi2 on itself. The slab was cut from the crystal at rev-vdW-DF2's lattice (a = 3.215, c = 7.867 Å), and is 8.3 Å thick, with its lowest 57% of atoms held and Si outermost. In rev-vdW-DF2 it had the lowest surface energy of 19 endings of 9 low-index faces that aren't polar, each in its smallest cell, at chemical potentials midway between those of the film's equilibria with its two neighbouring solids. In rev-vdW-DF2's tests of this slab with Cl, CO and an adatom, a finer k-mesh than the energies' moved an energy of adsorption by up to 0.02 eV (1.8%), a wider cell (where the site was the same) by 0.03 eV (2.3%), and more held layers by 0.09 eV (7.4%), where the percentages are of those energies' mean size. Its outer atoms shift off their symmetric places, in patterns that lie within 0.02 eV a cell of one another. The film is taken to be this form of the crystal, though it may grow in another, or be amorphous.", "method": "Plane-wave PAW DFT. rev-vdW-DF2 made the structures and vibrations, from starts that learned potentials proposed, and r²SCAN+rVV10, optB88-vdW and RPBE are single points on those structures. optB88-vdW is close kin to rev-vdW-DF2, so their agreement shows little, and RPBE has no dispersion, so it binds large fragments too weakly. A star marks what is adsorbed. Each fragment is alone in its cell on a clean face, where a film that grows is crowded and rough. Energies are electronic, with no zero-point energy unless they say so. The slab is Mo24Si60, with its lowest 48 atoms held, in a cell of 1.24 nm² by 22.5 Å, with a dipole correction. Its k-mesh is 2×2 shifted for structures and 3×3 for energies, which are extrapolated from a Gaussian smearing of 0.2 eV. Each energy had a search for lower electronic states. rev-vdW-DF2's also tested for a magnet, and the other methods have spin only where it found one. Free molecules and solids were relaxed in rev-vdW-DF2 too, in cells and meshes of their own, and each method has one cutoff for them and the slab. Atoms count as bonded within 1.22 times the sum of their covalent radii plus 0.1 Å, and hollows of different stacking aren't told apart. Wavenumbers are with the slab held still, so by the reduced mass the stretch of a bond to one of its atoms is too low, by up to about half where that atom is much the lighter.", "search": "The learned potential PET-MAD relaxed 32 starts, which were made by docking it at random sites. It then tried 16 changes to the lowest. Another learned potential relaxed 48 more starts. DFT relaxed 3 of the proposed structures.", "known_errors": ["Against 9 binding energies of H, O and small molecules on Ru, Rh and Ir, derived from measurements, the mean absolute error was 0.33 eV (29% of the mean size) in rev-vdW-DF2, 0.49 (43%) in r²SCAN+rVV10, 0.33 (29%) in optB88-vdW and 0.29 (25%) in RPBE. In rev-vdW-DF2, all of them were too strong. RPBE's error is mostly that of NH₃ and two alkanes, which it binds too weakly or not at all. In rev-vdW-DF2, 7 differences between them of over 0.2 eV (0.61 on average) were 25% off, and 100% had the right sign. So rev-vdW-DF2 missed our pass mark (0.2 eV and 25%, with differences under 50% off and 85% right in sign). Trends between faces are barely tested. No measured case had a halogen, a precursor or a large ligand, or was on Mo or a compound.", "In all 26 whole reactions that were checked against tabulated enthalpies (of metal halides, carbonyls and RuO₄), all four methods put the way from the gaseous precursor to the film too far uphill, by a mean 1.6 to 1.9 eV a molecule (47% to 57% of the mean size). Their spread doesn't show this error, and how it's shared among the steps is unknown.", "A random 75 early fragments were searched again, about three times as hard and from another seed. In rev-vdW-DF2 that found a state over 0.1 eV lower (3% of a mean formation energy) in 6 of them, by at most 0.8 eV. The larger ones among them had had about 50 to 65 starts on PET-MAD, where later ones have 112."], "formation_energy_eV": {"reaction": "Mo(solid) + 0.5 H2(g) → MoH*", "rev-vdW-DF2": 0.28, "r²SCAN+rVV10": 0.08, "optB88-vdW": 0.32, "RPBE": 0.17, "range": "0.24 eV, 113% of their mean size (0.24 eV without RPBE)", "signs": "agree"}, "in_rev-vdW-DF2": {"bonded": "Mo to 2 Mo and 5 Si; H to 1 Si", "bonds_to_the_slab_Å": {"Mo1–Si(s)": [2.4, 2.48, 2.5, 2.51, 2.52], "Mo1–Mo(s)": [3.17, 3.28], "H2–Si(s)": [1.75]}, "own_bonds_Å": {"Mo1–H2": 1.9}, "bader_charge_e": -0.37, "bader_charges_e": {"Mo1": 0.13, "H2": -0.5}, "work_function_eV": {"clean": 4.58, "with_it": 4.45}, "d_band_centre_of_the_bonded_atoms_when_clean_eV": -0.28, "largest_move_of_a_slab_atom_Å": 0.31, "wavenumbers_cm-1": "176 185 222 514 766 1335", "poses_and_their_eV_above_it_on_the_structures_mesh": [["Mo to 2 Mo and 5 Si; H to 1 Si", 0.0], ["Mo to 2 Mo and 5 Si", 0.07], ["Mo to 2 Mo and 5 Si; H to 1 Si", 0.38]], "structure_Å": "Mo1 0.00 0.00 0.72; H2 -1.57 0.49 1.66; Si(s) 0.12 0.01 -1.76; Mo(s) 2.58 -0.77 -1.15; Mo(s) -0.67 2.46 -1.16; Si(s) -1.50 -1.60 -0.49; Si(s) 1.69 1.52 -0.32; Si(s) 0.91 -2.26 0.07; Si(s) -2.17 0.80 0.05"}, "run_times": ["a search for a fragment's poses with the learned potential PET-MAD (86 atoms): 292 s on 16 vCPUs (Intel Xeon).", "relaxations with a learned potential, and not DFT (86 atoms): 7 s on one shared H100.", "rev-vdW-DF2 relaxation of a slab, 4 runs (84 to 86 atoms): 23 to 102 s each on 16 vCPUs (AMD EPYC).", "rev-vdW-DF2 single point on a slab, with a search for lower electronic states, 3 runs (84 to 86 atoms): 14 to 260 s each on 16 vCPUs (AMD EPYC, Intel Xeon).", "r²SCAN+rVV10 single point on a slab, with a search for lower electronic states, 2 runs (84 to 86 atoms): 67 to 266 s each on 16 vCPUs (AMD EPYC, Intel Xeon).", "optB88-vdW single point on a slab, with a search for lower electronic states, 2 runs (84 to 86 atoms): 34 to 36 s each on 16 vCPUs (AMD EPYC).", "RPBE single point on a slab, with a search for lower electronic states, 2 runs (84 to 86 atoms): 15 to 38 s each on 16 vCPUs (AMD EPYC, Intel Xeon).", "rev-vdW-DF2 force constants of an adsorbate by finite differences in the DFT code (86 atoms): 101 s on 16 vCPUs (AMD EPYC)."]}